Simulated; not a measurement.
{"series": "Core levels after adsorption of the β-diketones on bare Rh(111)", "what_changes": "the end groups", "about": "These values are gathered from the members' own records, and the series may have further members that aren't given here. A pair of members is compared in the methods that have both. The methods disagree on it if two put it in opposite orders, each by more than any stated margin, and it's otherwise too close to tell if one is within that margin. Signs are counted likewise. A percentage is null where the mean size is within the margin. Agreement between methods doesn't show that they're right.", "quantities": [{"quantity": "O 1s binding energy from the Fermi level, in eV", "methods_and_checks": ["Plane-wave PAW DFT in VASP 6.6.1, as the difference of total energies with and without a core hole, corrected on a surface for the hole's periodic images. Each functional takes the same structure, which r²SCAN+rVV10 in our DFT code relaxed, mostly from a learned potential's proposal. Each element's binding energies are tied to one measured line, so the functionals' agreement on their size shows little, and it's their changes between members that test them. The runs have a frozen core, and on our test molecules r²SCAN's 2p shifts of Al, Si, P and S were on average 6 to 7% larger than all-electron PySCF's, by up to 0.6 eV, and some metals' were off by as large a share or more. A small shift whose initial- and final-state parts nearly cancel can be off by a larger one. A member with unlike atoms of an element gives the sort that its note names. Unless the quantity names an element, that atom can be of another element from one member to the next, as the one that binds comes first. Outside metals each face has its own zero, its vacuum level, so a change of binding energy between faces includes that of their potentials, and spectra wouldn't show it as it stands. Members can differ in their site and coverage, and their own records have the known errors."], "members": [{"member": "Hacac", "note": "1s of O in Hacac, bonded to C, and to Rh of the surface; its sort is unchecked against measurements", "r²SCAN": 530.34, "RPBE": 530.39, "PBEsol": 530.55}, {"member": "Hhfac", "note": "1s of O in Hhfac, bonded to C, and to Rh of the surface; its sort is unchecked against measurements", "r²SCAN": 530.37, "RPBE": 530.41, "PBEsol": 530.58}], "agreement": {"margin": 0.1, "all methods": {"on_each_member's_sign": {"agree": 2, "disagree": 0}, "on_each_pair's_order": {"agree": 0, "disagree": 0, "too_close_to_tell": 1}}, "RPBE against r²SCAN": {"on_each_member's_sign": {"agree": 2, "disagree": 0}, "on_each_pair's_order": {"agree": 0, "disagree": 0, "too_close_to_tell": 1}, "mean_difference": 0.045, "mean_absolute_difference_as_percent_of_the_mean_size": 0.0, "mean_absolute_difference_in_changes_between_members_as_percent_of_their_mean_size": null}, "PBEsol against r²SCAN": {"on_each_member's_sign": {"agree": 2, "disagree": 0}, "on_each_pair's_order": {"agree": 0, "disagree": 0, "too_close_to_tell": 1}, "mean_difference": 0.21, "mean_absolute_difference_as_percent_of_the_mean_size": 0.0, "mean_absolute_difference_in_changes_between_members_as_percent_of_their_mean_size": null}}}, {"quantity": "shift of the named atom's line from the free molecule's, in eV", "methods_and_checks": ["Plane-wave PAW DFT in VASP 6.6.1, as the difference of total energies with and without a core hole, corrected on a surface for the hole's periodic images. Each functional takes the same structure, which r²SCAN+rVV10 in our DFT code relaxed, mostly from a learned potential's proposal. Each element's binding energies are tied to one measured line, so the functionals' agreement on their size shows little, and it's their changes between members that test them. The runs have a frozen core, and on our test molecules r²SCAN's 2p shifts of Al, Si, P and S were on average 6 to 7% larger than all-electron PySCF's, by up to 0.6 eV, and some metals' were off by as large a share or more. A small shift whose initial- and final-state parts nearly cancel can be off by a larger one. A member with unlike atoms of an element gives the sort that its note names. Unless the quantity names an element, that atom can be of another element from one member to the next, as the one that binds comes first. Outside metals each face has its own zero, its vacuum level, so a change of binding energy between faces includes that of their potentials, and spectra wouldn't show it as it stands. Members can differ in their site and coverage, and their own records have the known errors."], "members": [{"member": "Hacac", "note": "1s of O in Hacac, bonded to C, and to Rh of the surface; counted from free Hacac's O bonded to C; its sort is unchecked against measurements", "RPBE": -1.77, "PBEsol": -1.49}, {"member": "Hhfac", "note": "1s of O in Hhfac, bonded to C, and to Rh of the surface; counted from free Hhfac's O bonded to C; its sort is unchecked against measurements", "RPBE": -3.32, "PBEsol": -3.08}]}, {"quantity": "C 1s binding energy from the Fermi level, in eV", "methods_and_checks": ["Plane-wave PAW DFT in VASP 6.6.1, as the difference of total energies with and without a core hole, corrected on a surface for the hole's periodic images. Each functional takes the same structure, which r²SCAN+rVV10 in our DFT code relaxed, mostly from a learned potential's proposal. Each element's binding energies are tied to one measured line, so the functionals' agreement on their size shows little, and it's their changes between members that test them. The runs have a frozen core, and on our test molecules r²SCAN's 2p shifts of Al, Si, P and S were on average 6 to 7% larger than all-electron PySCF's, by up to 0.6 eV, and some metals' were off by as large a share or more. A small shift whose initial- and final-state parts nearly cancel can be off by a larger one. A member with unlike atoms of an element gives the sort that its note names. Unless the quantity names an element, that atom can be of another element from one member to the next, as the one that binds comes first. Outside metals each face has its own zero, its vacuum level, so a change of binding energy between faces includes that of their potentials, and spectra wouldn't show it as it stands. Members can differ in their site and coverage, and their own records have the known errors."], "members": [{"member": "Hacac", "note": "1s of C in Hacac, bonded to O and 2 C, and to Rh of the surface; the mean of 1 at 285.15 and 1 at 285.71 in r²SCAN; its sort is unchecked against measurements", "r²SCAN": 285.43, "RPBE": 285.43, "PBEsol": 285.56}, {"member": "Hhfac", "note": "1s of C in Hhfac, bonded to O and 2 C, and to Rh of the surface; the mean of 1 at 285.34 and 1 at 285.94 in r²SCAN; its sort is unchecked against measurements", "r²SCAN": 285.64, "RPBE": 285.63, "PBEsol": 285.75}], "agreement": {"margin": 0.1, "all methods": {"on_each_member's_sign": {"agree": 2, "disagree": 0}, "on_each_pair's_order": {"agree": 1, "disagree": 0}}, "RPBE against r²SCAN": {"on_each_member's_sign": {"agree": 2, "disagree": 0}, "on_each_pair's_order": {"agree": 1, "disagree": 0}, "mean_difference": -0.005, "mean_absolute_difference_as_percent_of_the_mean_size": 0.0, "mean_absolute_difference_in_changes_between_members_as_percent_of_their_mean_size": 4.8}, "PBEsol against r²SCAN": {"on_each_member's_sign": {"agree": 2, "disagree": 0}, "on_each_pair's_order": {"agree": 1, "disagree": 0}, "mean_difference": 0.12, "mean_absolute_difference_as_percent_of_the_mean_size": 0.0, "mean_absolute_difference_in_changes_between_members_as_percent_of_their_mean_size": 9.5}}}, {"quantity": "shift from the substrate's own line, of a surface atom that the species has changed, in eV", "methods_and_checks": ["Plane-wave PAW DFT in VASP 6.6.1, as the difference of total energies with and without a core hole, corrected on a surface for the hole's periodic images. Each functional takes the same structure, which r²SCAN+rVV10 in our DFT code relaxed, mostly from a learned potential's proposal. Each element's binding energies are tied to one measured line, so the functionals' agreement on their size shows little, and it's their changes between members that test them. The runs have a frozen core, and on our test molecules r²SCAN's 2p shifts of Al, Si, P and S were on average 6 to 7% larger than all-electron PySCF's, by up to 0.6 eV, and some metals' were off by as large a share or more. A small shift whose initial- and final-state parts nearly cancel can be off by a larger one. A member with unlike atoms of an element gives the sort that its note names. Unless the quantity names an element, that atom can be of another element from one member to the next, as the one that binds comes first. Outside metals each face has its own zero, its vacuum level, so a change of binding energy between faces includes that of their potentials, and spectra wouldn't show it as it stands. Members can differ in their site and coverage, and their own records have the known errors."], "members": [{"member": "Hacac", "note": "3d5/2 of surface Rh bonded to 9 Rh, and to O of the species; its sort is unchecked against measurements", "r²SCAN": -0.35, "RPBE": -0.37, "PBEsol": -0.36}, {"member": "Hhfac", "note": "3d5/2 of surface Rh bonded to 9 Rh, and to O of the species; its sort is unchecked against measurements", "r²SCAN": -0.38, "RPBE": -0.4, "PBEsol": -0.38}], "agreement": {"margin": 0.1, "all methods": {"on_each_member's_sign": {"agree": 2, "disagree": 0}, "on_each_pair's_order": {"agree": 0, "disagree": 0, "too_close_to_tell": 1}}, "RPBE against r²SCAN": {"on_each_member's_sign": {"agree": 2, "disagree": 0}, "on_each_pair's_order": {"agree": 0, "disagree": 0, "too_close_to_tell": 1}, "mean_difference": -0.02, "mean_absolute_difference_as_percent_of_the_mean_size": 5.5, "mean_absolute_difference_in_changes_between_members_as_percent_of_their_mean_size": null}, "PBEsol against r²SCAN": {"on_each_member's_sign": {"agree": 2, "disagree": 0}, "on_each_pair's_order": {"agree": 0, "disagree": 0, "too_close_to_tell": 1}, "mean_difference": -0.005, "mean_absolute_difference_as_percent_of_the_mean_size": 1.4, "mean_absolute_difference_in_changes_between_members_as_percent_of_their_mean_size": null}}}]}